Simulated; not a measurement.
{"step": "SiCl4* → SiCl3* + Cl*", "covered_by": "N*, 9 in the cell, or 7.2 a nm²", "face": "tetragonal WSi₂(112)", "about": "Part of a network of reactions for the thermal atomic layer deposition of WSi2 on itself. The slab was cut from the crystal at rev-vdW-DF2's lattice (a = 3.226, c = 7.858 Å), and is 8.4 Å thick, with its lowest 57% of atoms held and Si outermost. In rev-vdW-DF2 it had the lowest surface energy of 19 endings of 9 low-index faces that aren't polar, each in its smallest cell, at chemical potentials midway between those of the film's equilibria with its two neighbouring solids. In rev-vdW-DF2's tests of this slab with Cl, CO and an adatom, a finer k-mesh than the energies' moved an energy of adsorption by up to 0.005 eV (0.3%), a wider cell (where the site was the same) by 0.04 eV (2.4%), and more held layers by 0.09 eV (5.5%), where the percentages are of those energies' mean size. Its outer atoms shift off their symmetric places, in patterns that lie within 0.02 eV a cell of one another. The film is taken to be this form of the crystal, though it may grow in another, or be amorphous.", "method": "Plane-wave PAW DFT in our DFT code. rev-vdW-DF2 made the structures and vibrations, from starts that learned potentials proposed, and r²SCAN+rVV10, optB88-vdW and RPBE are single points on those structures. optB88-vdW is close kin to rev-vdW-DF2, so their agreement shows little. RPBE has no dispersion, so it binds large fragments too weakly, to the slab and to each other. A star marks what is adsorbed. Energies are electronic, with no zero-point energy unless they say so. PET-MAD ran with D3 dispersion. The slab is W24Si60, with its lowest 48 atoms held, in a cell of 1.24 nm² by 27.5 Å, with a dipole correction. Its k-mesh is 2×2 shifted for structures and 3×3 for energies, which are extrapolated from a Gaussian smearing of 0.2 eV. Each energy had a search for lower electronic states. rev-vdW-DF2's also tested for a magnet, and the other methods have spin only where it found one. In a bond or a structure the slab's atoms are marked (s) and the layer's (l), and z is from the slab's highest atom under the layer alone. Atoms count as bonded within 1.22 times the sum of their covalent radii plus 0.1 Å, and hollows of different stacking aren't told apart. Wavenumbers are with the slab held still, so by the reduced mass the stretch of a bond to one of its atoms is too low, by up to about half where that atom is much the lighter. The layer is held still too, so the stretch of a heavy atom's bond to one of its light atoms can be several times too low. The layer's copies are spectators, and whatever the equation names is added to them. Every structure has that same count, which stay whole on the slab but are arranged anew, and its energy is taken against the layer alone, as its own search arranged it, which needn't be the lowest way. What is added can squeeze the spectators into the rest of a small cell, which can cost more than on a wide face at this coverage. Only a metal atom that is added, bare or in a complex, may bond to spectators, and not if one of its ligands is their like. Any other bond to one counts as another species, and so as another step. Whether such a layer would form, or last at a process's temperature, isn't tested here. Each reactant and product is at its lowest found, in a cell of its own with the whole layer. But SiCl4* was sought by landing the free molecule, so a lower form may lie behind a barrier. A path may pass through such a form, and the values still count from the given one.", "the_layer_alone_in_rev-vdW-DF2": {"copies_by_their_bonds": {"N to 2 Si and 1 W": 7, "N to 3 Si": 2}, "it_rebuilds_the_face": "It moves atoms of the slab by up to about 1.2 Å."}, "search": "The learned potential PET-MAD began 18 scans and 40 guesses with the bonds half made, tried tops in 80 further arrangements of the spectators, and refined the lowest. DFT tried 1 of its lowest paths, and a lower one may exist. Moves between sites, of the spectators too, are taken to be faster than the step.", "known_errors": ["Against 15 barriers of small molecules on Ru, Rh, Ir and NiAl, derived from measurements (three are those of functionals that match molecular beams, one of them RPBE), the mean absolute error was 0.41 eV (46% of the mean size) in rev-vdW-DF2, 0.50 (55%) in r²SCAN+rVV10, 0.35 (39%) in optB88-vdW and 0.16 (18%) in RPBE. On average rev-vdW-DF2 put the 7 from the gas 0.56 eV (77%) too low, the 5 splittings on the surface 0.29 eV (31%) too low and the 3 recombinations 0.28 eV (22%) too high. In rev-vdW-DF2, 29 differences between them of over 0.2 eV (0.87 on average) were 58% off, and 86% had the right sign. So rev-vdW-DF2 missed our pass mark (0.2 eV and 25%, with differences under 50% off and 85% right in sign). RPBE met it. Trends between faces are barely tested. No measured case had a halogen, a precursor or a large ligand, or was on Mo or a silicide.", "That check is of clean faces. Among spectators only two values were checked, water's binding among O on Ru and CO's barrier to burning among O on Rh (with 0.44 of a layer, against the measured 0.5), and the mean absolute error was 0.18 eV (20% of the mean size) in rev-vdW-DF2, 0.33 (37%) in r²SCAN+rVV10, 0.18 (21%) in optB88-vdW and 0.27 (30%) in RPBE. These are too few for a pass.", "A lower arrangement may exist. A fragment that is no step's reactant has seldom had such a start.", "Of 161 random states and tops on covered faces, a search twice as long from another seed found one lower by over 0.1 eV for 29 (18%), by 1.12 eV at most, and only a higher one for 25. It found one for 1 of the 2 that had none.", "In 14 random cases with no spin in the narrower cells, VASP's r²SCAN+rVV10 gave the saddles' heights over their two ends within 0.008 eV of this program's on average (1.0% of their mean size), and 0.04 eV at worst."], "outcome": "The top is a saddle that was converged on DFT's forces, with a negative curvature along its mode. DFT relaxations from its two sides gave the structures before and after it. Those could stop at 0.05 eV/Å, so either may be a shelf and no true minimum.", "top_above_the_reactants_eV": {"covered": {"r²SCAN+rVV10": 1.57, "optB88-vdW": 1.27, "RPBE": 1.68}, "clean": {"rev-vdW-DF2": 0.43, "r²SCAN+rVV10": 0.55, "optB88-vdW": 0.43, "RPBE": 0.76}}, "top_above_the_free_molecule_eV": {"covered": {"r²SCAN+rVV10": 1.0, "optB88-vdW": 0.62, "RPBE": 1.96, "signs": "agree"}, "clean": {"rev-vdW-DF2": 0.02, "r²SCAN+rVV10": 0.12, "optB88-vdW": -0.08, "RPBE": 0.99}}, "top_above_the_products_eV": {"covered": {"r²SCAN+rVV10": 2.86, "optB88-vdW": 2.54, "RPBE": 2.85}, "clean": {"rev-vdW-DF2": 1.95, "r²SCAN+rVV10": 2.19, "optB88-vdW": 1.95, "RPBE": 2.19}}, "reaction_energy_eV": {"covered": {"rev-vdW-DF2": -1.23, "r²SCAN+rVV10": -1.29, "optB88-vdW": -1.27, "RPBE": -1.17, "range": "0.12 eV, 10% of their mean size (0.06 eV without RPBE)", "signs": "agree"}, "clean": {"rev-vdW-DF2": -1.52, "r²SCAN+rVV10": -1.64, "optB88-vdW": -1.52, "RPBE": -1.43}}, "rise_of_the_top_from_the_clean_face_eV": {"r²SCAN+rVV10": 0.87, "optB88-vdW": 0.7, "RPBE": 0.97, "signs": "agree"}, "rates": {"about": "By transition-state theory, at kT/h over the highest in free energy of the top and the two sides, with no tunnelling, diffusion or count of equivalent paths. Where two fragments meet, a constant is per site, and is to be multiplied by both coverages. The adsorbate's atoms vibrate harmonically on a rigid slab, with imaginary modes and those under 50 cm⁻¹ raised to that, which understates the entropy of what is loosely bound. They leave out the layer's own vibrations and the entropy of its arrangements.", "°C": [200, 300, 400], "forward": {"rev-vdW-DF2_zero_point_change_to_the_top_eV": -0.03, "rev-vdW-DF2_prefactor_over_the_top_at_300_°C_per_s": "1.8e+12", "log10_rate_constant_per_s": {"rev-vdW-DF2": [-1.8, 0.7, 2.4], "r²SCAN+rVV10": [-4.3, -1.4, 0.7], "optB88-vdW": [-1.0, 1.3, 2.9], "RPBE": [-5.4, -2.3, -0.1], "range": [4.4, 3.6, 3.0], "range_without_RPBE": [3.3, 2.7, 2.2]}}, "backward": {"rev-vdW-DF2_zero_point_change_to_the_top_eV": -0.02, "rev-vdW-DF2_prefactor_over_the_top_at_300_°C_per_s": "3.4e+12", "log10_rate_constant_per_s": {"rev-vdW-DF2": [-14.7, -10.0, -6.6], "r²SCAN+rVV10": [-17.8, -12.5, -8.8], "optB88-vdW": [-14.4, -9.7, -6.3], "RPBE": [-17.7, -12.4, -8.7], "range": [3.4, 2.8, 2.5], "range_without_RPBE": [3.4, 2.8, 2.5]}}, "from_the_gas": {"about": "Of an ideal gas that is trapped at every collision, and then either leaves or takes this step, on 15 sites a nm². It assumes a free way to where the path begins, which may be a ready hole in the layer, so the real chance may be orders of magnitude lower.", "collisions_per_site_and_s_at_10_Pa": [6200.0, 5600.0, 5200.0], "log10_chance_per_collision_if_the_way_in_is_free": {"rev-vdW-DF2": [-12.6, -10.9, -9.7], "r²SCAN+rVV10": [-14.5, -12.5, -11.0], "optB88-vdW": [-10.4, -9.1, -8.1], "RPBE": [-24.8, -20.9, -18.2], "range": [14.4, 11.8, 10.1], "range_without_RPBE": [4.1, 3.4, 2.9]}}}, "in_rev-vdW-DF2": {"apart": {"SiCl4*": "it lies clear of the slab", "Cl*": "Cl to 1 Si", "SiCl3*": "Si to 1 Si"}, "along_the_path": {"before": {"eV_against_the_top_on_the_structures_mesh": -0.6, "parting_Si2–Cl5_Å": 2.04, "bonded": "it lies clear of the slab"}, "top": {"eV_against_the_top_on_the_structures_mesh": 0.0, "parting_Si2–Cl5_Å": 2.13, "bonded": "Si to 1 Si"}, "after": {"eV_against_the_top_on_the_structures_mesh": -1.97, "parting_Si2–Cl5_Å": 4.21, "bonded": "Si to 1 Si; Cl to 1 Si"}}, "at_the_top": {"bonds_to_the_slab_Å": {"Si2–Si(s)": [2.61]}, "own_bonds_Å": {"Cl1–Si2": 2.12, "Si2–Cl3": 2.13, "Si2–Cl4": 2.09, "Si2–Cl5": 2.13}, "bader_charge_e": -0.33, "bader_charges_e": {"Cl1": -0.7, "Si2": 2.48, "Cl3": -0.7, "Cl4": -0.71, "Cl5": -0.7}, "work_function_eV": {"the_layer_alone": 4.98, "with_it": 5.65}, "wavenumbers_cm-1": "25 27 40 44 61 72 129 138 183 214 218 305 466 472 484", "to_the_nearest_spectators_Å": ["Cl3–N(l) 3.33", "Cl5–N(l) 3.34", "Si2–N(l) 3.54"], "structure_Å": "Cl1 0.00 0.00 2.44; Si2 1.13 1.78 2.62; Cl3 3.19 1.64 2.11; Cl4 1.42 1.67 4.69; Cl5 0.21 3.71 2.66; Si(s) 0.62 2.00 0.08; N(l) 5.01 3.70 0.23; N(l) -0.06 4.43 -0.59; N(l) -1.15 2.04 -0.07"}}, "notes": ["On the clean face, the saddle's mode hardly changes the reacting Cl–Si distance, so it's mainly another motion, such as a turn, a slide or an approach to the slab.", "In RPBE the reactant lies above the free molecule at this structure, so barriers and rates from that state mean little there."], "doubts": ["Some of these results are doubtful; see the notes after them."], "notes_on_the_results": {"doubts": ["SiCl4*, with the layer, moves an atom of the slab by about 1.19 Å, so it doesn't simply lie on the face as that was cut.", "SiCl3*, with the layer, moves an atom of the slab by about 1.34 Å, so it doesn't simply lie on the face as that was cut.", "On a rigid slab the saddle has no imaginary mode, so its lowest one is left out of the rates.", "The top, with the layer, moves an atom of the slab by about 1.13 Å, so it doesn't simply lie on the face as that was cut."]}, "run_times": ["a search for a fragment's layers with the learned potential PET-MAD (102 atoms): 2,433 s on 16 vCPUs (AMD EPYC).", "anneals by molecular dynamics, and relaxations with a learned potential, and not DFT (93 atoms): 105 s on one shared H100.", "relaxations with a learned potential, and not DFT (93 atoms): 2 s on one shared H100.", "rev-vdW-DF2 relaxation of a slab in our DFT code, 5 runs (93 atoms): 69 to 132 s each on 16 vCPUs (AMD EPYC).", "rev-vdW-DF2 single point on a slab in our DFT code, with a search for lower electronic states, 4 runs (93 to 98 atoms): 34 to 670 s each on 16 vCPUs (AMD EPYC, Intel Xeon).", "a search for a fragment's poses with the learned potential PET-MAD (89 atoms): 364 s on 16 vCPUs (AMD EPYC).", "a search for a step's saddles with the learned potential PET-MAD, 2 runs (89 to 98 atoms): 1,488 to 1,668 s each on 16 vCPUs (AMD EPYC).", "a search for a fragment's poses among spectators with the learned potential PET-MAD (98 atoms): 473 s on 16 vCPUs (AMD EPYC).", "rev-vdW-DF2 search for a saddle and its ends in our DFT code, with the learned potential PET-MAD choosing the steps (98 atoms): 1,847 s on 16 vCPUs (AMD EPYC).", "r²SCAN+rVV10 single point on a slab in our DFT code, with a search for lower electronic states, 2 runs (93 to 98 atoms): 109 to 137 s each on 16 vCPUs (AMD EPYC).", "optB88-vdW single point on a slab in our DFT code, with a search for lower electronic states, 2 runs (93 to 98 atoms): 110 to 132 s each on 16 vCPUs (Intel Xeon).", "RPBE single point on a slab in our DFT code, with a search for lower electronic states, 2 runs (93 to 98 atoms): 25 to 38 s each on 16 vCPUs (AMD EPYC).", "rev-vdW-DF2 force constants of an adsorbate by finite differences in our DFT code (98 atoms): 971 s on 16 vCPUs (Intel Xeon)."]}